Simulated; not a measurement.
{"formula": "PtZr6N4", "space_group": "Cmcm", "property": "plasma frequency and Fermi velocity", "method": {"name": "r²SCAN", "program": "The DFT code and BoltzTraP2 26.3.1", "known_error": "In our tests on 28 metals, its plasma frequencies missed the measured ones by 13% in the median and were mostly too high, most of all in the magnets Fe and FeSn, at 1.7 and 2.6 times the measured."}, "notes": ["BoltzTraP2 interpolated the bands from 143 irreducible k-points. The sums over the Fermi surface are at 300 K, without spin–orbit coupling. The plasma frequency is Drude's, unscreened. All electrons are taken to have one mean free path λ, which isn't calculated. Correlations that make electrons heavier are left out."], "structure": {"cell": {"a": 3.315, "b": 11.072, "c": 17.257}, "sites": [["Pt", "4c", 0, 0.1597, 0.25], ["Zr", "4a", 0, 0, 0], ["Zr", "4c", 0, 0.8498, 0.25], ["Zr", "8f", 0, 0.2763, 0.0787], ["Zr", "8f", 0, 0.462, 0.6498], ["N", "8f", 0, 0.0951, 0.6205], ["N", "8f", 0, 0.3626, 0.539]], "relaxed_in": "r²SCAN", "starting_structure": "a calculated one from the Alexandria database"}, "values": {"plasma_frequency_eV": 3.25, "rms_fermi_velocity_1e5_m_per_s": 3.9, "resistivity_times_mean_free_path_1e-16_ohm_m2": 20.0, "lowest_plasma_frequency_eV": 2.49, "highest_plasma_frequency_eV": 4.05, "resistivity_times_mean_free_path_along_best_axis_1e-16_ohm_m2": 13.1, "resistivity_times_mean_free_path_along_worst_axis_1e-16_ohm_m2": 32.3}, "ground_state": {"method": "r²SCAN", "program": "dft", "energy_above_hull_meV_per_atom": 24, "magnetic_order": "none"}, "notes_on_the_results": {"notes": ["The plasma frequency is 4.05 eV along a, 3.01 along b and 2.49 along c, with a root mean square of 3.25. On their own k-mesh, these sums have 0.38 states per eV and atom at the Fermi level.", "The resistivity times λ is 13.1 × 10⁻¹⁶ Ω m² along a, 23.6 along b and 32.3 along c, with a harmonic mean of 20.0."]}, "run_times": {"this_property": ["r²SCAN single point with band energies, 3 runs (22 atoms, 160 k-points): from 17 s (bands at 72 k-points) to 66 s (bands at 320 k-points) on 16 vCPUs, summing to 1.9 min.", "BoltzTraP2, band interpolation and Boltzmann transport, 2 runs (22 atoms, 12 bands): 4 s (72 irreducible k-points) and 5 s (143 irreducible k-points) on 4 vCPUs (Intel Xeon).", "Together these used 30 vCPU-minutes."]}}